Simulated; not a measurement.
{"formula": "Bi2O2Se", "space_group": "I4/mmm", "property": "the electronic and static permittivities, Born charges and optical vibrations at Γ", "method": {"name": "the dielectric response, starting from the crystal as relaxed in PBEsol", "program": "our DFT code", "run_in": "PBEsol", "as_run": ["Our DFT code calculated the response to a field and the vibrations at Γ by perturbation theory in PBEsol, for the relaxed crystal."], "by_quantity": ["birefringence: PBEsol, of the electrons alone, at long wavelengths; in size", "refractive index: PBEsol, of the electrons alone, at long wavelengths"], "in_general": "Perturbation theory gives the electronic permittivity and, except in most magnets, the Born charges. Where it can't take the ground state's functional, another stands in. Harmonic vibrations give the ions' part. Against measurements, r²SCAN's electronic permittivity was typically 5% off (HSE06's 2%), at worst 31% high or 66% low, and the top frequency 3%. Across 120 crystals, r²SCAN's static permittivity was typically 4% off below 20, and 21% above. Our DFT code gives the electrons' response and force constants. A repeat uses VASP. Our own scripts take slopes where runs give only forces or Berry phases, impose symmetry and sum rules, find the modes, and apply Gonze and Lee's formulas."}, "notes": ["Our DFT code calculated the response to a field and the vibrations at Γ by perturbation theory in PBEsol, for the relaxed crystal."], "caution": "Some of these results are doubtful; see the notes after them.", "values": {"electronic_permittivity": 12.91, "static_permittivity": 142.3, "refractive_index": 3.593, "birefringence": 0.518, "lowest_optical_vibration_at_Γ_in_cm⁻¹": 53, "highest_vibration_at_Γ_without_the_longitudinal_shift_in_cm⁻¹": 431, "highest_vibration_at_Γ_with_the_longitudinal_shift_in_cm⁻¹": 496}, "structure": {"cell": {"a": 3.873, "c": 12.15}, "sites": [["Bi", "4e", 0, 0, 0.3541], ["O", "4d", 0, 0.5, 0.25], ["Se", "2a", 0, 0, 0]], "relaxed_in": "PBEsol", "starting_structure": "a calculated one from the Materials Project"}, "notes_on_the_results": {"notes": ["Electronic permittivity ε∞, with the ions held: 14.12 in the plane of a and b and 10.49 along c, with a mean of 12.91. Well below the gap and above the vibrations, the mean gives a refractive index of 3.593, and the birefringence is 0.518, with the lower index for a field along c. In PBEsol, whose gaps are usually too narrow, the least direct gap is only 1.44 eV, and spin–orbit coupling is left out, so the index and the figures that follow from it may be far off.", "Born charges in e, as means over directions: Bi +5.89, O −3.96, Se −3.86 (principal values −4.27, −4.27 and −3.03).", "Static permittivity, with the ions free and the cell held: 165 in the plane of a and b and 95.9 along c, with a mean of 142. Of the 129 that the ions add to the mean, 91.7 comes from the vibration at 53 cm⁻¹ (kinetic energy 81% Se and 18% Bi) and 26.2 from that at 60 cm⁻¹ (80% Se and 18% Bi). The polar vibrations' mean frequency, weighted by what each adds and taken over inverse squares, is 57 cm⁻¹.", "Optical vibrations at Γ, without the longitudinal shift, in cm⁻¹: 53* (×2), 60*, 68 (×2), 162, 268* (×2), 357, 378*, 431 (×2). Those marked * are infrared-active. The lowest one's kinetic energy is 81% Se and 18% Bi, and the highest one's 100% O. With the field that a long polar wave brings, the highest frequency in any direction is 496 cm⁻¹, and that vibration's kinetic energy is 93% O."], "on_the_method": {"caveats": ["In PBEsol, whose gaps are usually too narrow, the least direct gap is only 1.44 eV, and spin–orbit coupling is left out, so the index and the figures that follow from it may be far off."]}}, "run_times": {"this_calculation": ["Our DFT code, PBEsol DFPT Γ-point phonons, permittivity and Born charges with their ground state (5 atoms, 243 k-points, 864-point k-mesh for the field's response in a reduced basis, 2,048-point k-mesh for the sum of the electric susceptibility): 2.6 min on 4 vCPUs (Intel Xeon).", "Our DFT code, PBEsol DFPT Γ-point phonons with their ground state (5 atoms, 972 k-points): 48 s on 16 vCPUs (Intel Xeon).", "Together these used 23 vCPU-minutes."]}}